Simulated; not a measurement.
{"formula": "Sr2Rh5InB2", "space_group": "P4/mbm", "property": "Bader charges", "method": {"name": "r²SCAN, with Bader's analysis of the density", "program": "our DFT code", "known_error": "In our tests on over 100 crystals, our DFT code's and VASP's mean charges of an element differed by 0.01 e in the median, and by about 0.3 e at most, in perchlorates, where our DFT code's match a calculation with all the electrons."}, "notes": ["Sites are numbered by element in the order of the structure's list, and are given only where an element's atoms differ by 0.05 e or more.", "A Bader charge is not an oxidation state: in a salt it's usually smaller, and in an alloy it also counts how the atoms share the space.", "Our own script averages the atoms' charges, and gives any maximum of the density on a bond between two like atoms of a non-metal or metalloid to those atoms.", "Electrons between the atoms, as in an electride, count as an atom's unless the density has a maximum there."], "values": {"mean_charges_e": {"Sr": 1.27, "Rh": -0.54, "In": 0.3, "B": -0.08}, "charges_of_unlike_sites_e": {"Rh1": -0.34, "Rh2": -0.58}, "mean_basin_volumes_Å3": {"Sr": 15.0, "Rh": 18.2, "In": 18.5, "B": 7.9}}, "structure": {"cell": {"a": 10.086, "c": 3.057}, "sites": [["Sr", "4g", 0.1788, 0.6788, 0], ["Rh", "2c", 0, 0.5, 0.5], ["Rh", "8j", 0.0686, 0.2329, 0.5], ["In", "2a", 0, 0, 0], ["B", "4g", 0.3808, 0.8808, 0]], "relaxed_in": "r²SCAN", "starting_structure": "a calculated one from the Alexandria database"}, "ground_state": {"method": "r²SCAN", "program": "our DFT code", "energy_above_hull_meV_per_atom": 63, "magnetic_order": "none"}, "run_times": {"this_property": ["Our DFT code, r²SCAN single point with Bader charges (20 atoms, 288 k-points): 46 s on 16 vCPUs (Intel Xeon)."]}}